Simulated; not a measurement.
{"formula": "C13H12O2S2", "space_group": "P2_1", "property": "effective masses", "method": {"name": "r²SCAN+rVV10 without spin–orbit coupling or phonons, as the bare bands' conductivity masses, averaged over each edge's carriers at 300 K", "program": "The DFT code and BoltzTraP2 26.3.1"}, "notes": ["A carrier's mass is the harmonic mean over directions.", "The distance to the next band is the least at one k-point, among the states within 0.1 eV of the edge.", "Values are capped at 50 mₑ. A heavier mass is only rough, and the interpolation's noise can make it far too light.", "Coordinates of k are in the reciprocal axes of the conventional cell.", "The remaining notes are on the crystal's structure and ground state.", "In a crystal of molecules, the gap in r²SCAN+rVV10 was typically 35 to 45% narrower than by G₀W₀ in our tests."], "caution": "Some of these results are doubtful; see the notes after them.", "structure": {"cell": {"a": 7.639, "b": 5.272, "c": 14.466, "beta": 103.98}, "sites": [["C", "2a", 0.0355, 0.0053, 0.2816], ["C", "2a", 0.1252, 0.7792, 0.2492], ["C", "2a", 0.1587, 0.5, 0.7266], ["C", "2a", 0.1616, 0.5093, 0.0286], ["C", "2a", 0.1667, 0.515, 0.9333], ["C", "2a", 0.2314, 0.6488, 0.6659], ["C", "2a", 0.2427, 0.311, 0.0867], ["C", "2a", 0.2547, 0.3231, 0.8954], ["C", "2a", 0.2815, 0.3404, 0.7972], ["C", "2a", 0.2803, 0.9454, 0.5279], ["C", "2a", 0.3271, 0.1159, 0.0489], ["C", "2a", 0.335, 0.1232, 0.9541], ["C", "2a", 0.4611, 0.9171, 0.597], ["H", "2a", 0.0317, 0.6429, 0.2077], ["H", "2a", 0.1987, 0.6807, 0.3134], ["H", "2a", 0.0952, 0.6619, 0.0568], ["H", "2a", 0.1071, 0.674, 0.8894], ["H", "2a", 0.2417, 0.3083, 0.1616], ["H", "2a", 0.2248, 0.8389, 0.2108], ["H", "2a", 0.2547, 0.138, 0.5007], ["H", "2a", 0.2641, 0.8161, 0.4674], ["H", "2a", 0.388, -0.0409, 0.0937], ["H", "2a", 0.4046, -0.0238, 0.9247], ["H", "2a", 0.429, 0.4006, 0.4387], ["H", "2a", 0.4874, 0.0716, 0.6486], ["O", "2a", 0.1298, 0.1814, 0.3226], ["O", "2a", 0.4159, 0.2412, 0.7794], ["S", "2a", 0.1064, 0.8751, 0.5908], ["S", "2a", 0.4562, 0.623, 0.6618]], "relaxed_in": "r²SCAN+rVV10", "starting_structure": "a measured one from the Crystallography Open Database"}, "values": {"electron_mass_mₑ": 11, "electron_masses_by_direction_mₑ": {"along b": 6.5, "at 19° from c": 14, "at 19° from the normal to the bc plane": 16}, "electron_density_of_states_mass_mₑ": 11, "effective_density_of_conduction_states_at_300_K_per_cm3": 9.5e+20, "conduction_bottom_at": "near k = (0.5, 0.44, 0)", "distance_to_the_next_conduction_band_eV": 0.0, "hole_mass_mₑ": 6.3, "hole_masses_by_direction_mₑ": {"along a": 2.8, "along b": 9.7, "normal to the ab plane": "over 50"}, "hole_density_of_states_mass_mₑ": 9.4, "effective_density_of_valence_states_at_300_K_per_cm3": 7.3e+20, "valence_top_at": "Γ", "distance_to_the_next_valence_band_eV": 0.0}, "ground_state": {"method": "r²SCAN+rVV10", "program": "dft", "energy_above_hull_meV_per_atom": 184, "magnetic_order": "none"}, "notes_on_the_results": {"notes": ["Holes, whose edge lies at Γ: 2.80 mₑ along a, 9.72 along b and 54 normal to the ab plane, with a harmonic mean of 6.26. Their density-of-states mass, with all bands and valleys, is 9.43 mₑ. At the edge's own wavevector, the next band lies 0.12 eV lower. Among the states within 0.1 eV of the edge, that vertical distance falls to zero.", "HSE06 puts the valence top near k = (0.5, 0.44, 0), so the holes' masses may differ from these.", "The remaining notes are on the crystal's structure and ground state.", "Its volume ends 8% smaller than in the measured structure from which it began. The calculation leaves out thermal and zero-point expansion."], "on_the_method": {"known_error": "We have no test on crystals of molecules or on bands as narrow as its electrons' and holes', whose masses depend strongly on the functional, and whose real carriers often hop as small polarons."}}, "run_times": {"this_property": ["r²SCAN+rVV10 single point with band energies, 6 runs (58 atoms, 18 k-points): from 12 s (bands at 1 k-point) to 2.0 min (bands at 233 k-points) on 16 vCPUs (Intel Xeon), summing to 7.6 min.", "BoltzTraP2, band interpolation and Boltzmann transport (58 atoms, 8 bands, 452 irreducible k-points): 3 s on 4 vCPUs (Intel Xeon).", "Together these used 2.0 vCPU-hours."]}}